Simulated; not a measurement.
{"formula": "In3GaSb4", "space_group": "I-42m", "property": "refractive index and optical absorption", "method": {"name": "r²SCAN+rVV10 by independent particles, moved to HSE06's gap, without excitons, local fields, phonons or spin–orbit coupling", "program": "dft", "known_error": "In our test on PbTe, whose gap spin–orbit coupling nearly closes, this method falsely made it a solar cell of 28% efficiency."}, "notes": ["The remaining notes are on the crystal's structure and ground state.", "With spin–orbit coupling a gap in r²SCAN+rVV10 is usually too narrow, so it needn't be nearer the real one than the gap without."], "caution": "Some of these results are doubtful; see the notes after them.", "structure": {"cell": {"a": 6.419, "c": 12.813}, "sites": [["In", "2a", 0, 0, 0], ["In", "4d", 0, 0.5, 0.25], ["Ga", "2b", 0, 0, 0.5], ["Sb", "8i", 0.2384, 0.2384, 0.3794]], "relaxed_in": "r²SCAN+rVV10", "starting_structure": "a calculated one from the Alexandria database"}, "values": {"refractive_index_at_long_wavelengths": 3.8, "electronic_permittivity": 14.4, "refractive_index_at_589_nm": 4.5, "birefringence_at_long_wavelengths": 0.013, "birefringence_at_589_nm": 0.004, "abbe_number": null, "onset_of_direct_absorption_at_1_per_μm_eV": 0.53, "onset_above_band_gap_eV": 0.1, "onset_of_direct_absorption_at_10_per_μm_eV": 1.78, "direct_absorption_at_589_nm_per_μm": 39, "efficiency_of_an_ideal_solar_cell_0.5_μm_thick_by_direct_absorption_percent": 10.4}, "ground_state": {"method": "r²SCAN+rVV10", "program": "dft", "energy_above_hull_meV_per_atom": 5, "magnetic_order": "none"}, "notes_on_the_results": {"notes": ["Spin–orbit coupling takes much of HSE06's gap, so this spectrum, which lacks it, may be far from the real one.", "Every transition is moved up by 0.27 eV, which makes the least direct gap 0.43 eV, as in HSE06. That is also its band gap.", "The transition across r²SCAN+rVV10's least direct gap, at Γ, is allowed: its Kane energy 2|p|²/m is 16.34 eV, as a mean over polarisations. That is summed over the 3 transitions within about 0.03 eV of the lowest.", "The polarisations' onsets lie close together: their spread, from where one reaches 1 per μm to where all do, is 0.03 eV.", "Up to 7 eV, the mean ε₂, smoothed, has peaks of 16 at 2.2 eV and 25 at 4.1 eV.", "Light of 589 nm lies above the direct gap, so the index there is the real part of a complex one, which we haven't tested and which can change fast with the wavelength. The mean index doesn't rise from 656 nm to 486, where it is 4.79 and 3.58, so it has no Abbe number.", "Sunlight (AM1.5G) offers 66.8 mA/cm² above the band gap of 0.43 eV, of which a film 500 nm thick on a mirror, with no reflection at its front, absorbs 62.8. With only the radiative loss of a perfect absorber with that gap, a film's efficiency would be 10.4%. That is as uncertain as the absorption near the edge.", "The shift exceeds the gap that it corrects, so the strength of the absorption near the edge is uncertain.", "Spin–orbit coupling, which is left out, narrows the least direct gap by 0.26 eV, and may move the onsets by as much. A solar cell's efficiency could be far from this one.", "Spin–orbit coupling may invert these bands, which would make this spectrum's edge false.", "The onsets share the error of HSE06's gap. In our tests on 27 semiconductors to which it gave under 1 eV, HSE06 missed the measured gap by 0.2 eV on average.", "The remaining notes are on the crystal's structure and ground state.", "In r²SCAN+rVV10, a gap as narrow as this crystal's is often half the real one, or less."]}, "run_times": {"this_property": ["HSE06 single point with band energies, 2 runs (8 atoms, 75 k-points): 39 s (bands at 1 k-point) and 44 s (bands at 3 k-points) on 16 vCPUs (AMD EPYC).", "r²SCAN+rVV10 single point with independent-particle optics, 2 runs (8 atoms, 147 k-points): 32 s (1 k-point for the optics, 12 empty bands) and 4.0 min (46 empty bands) on 4 vCPUs (AMD EPYC).", "Together these used 40 vCPU-minutes."]}}